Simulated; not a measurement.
{"formula": "MnCo2As", "space_group": "Fm-3m", "property": "relaxed structure and formation energy", "method": {"name": "r²SCAN", "program": "our DFT code", "known_error": "On magnetic metals in our tests, it missed measured formation enthalpies by 0.08 eV per atom and volumes by 2% on average. Its competing phases and elements may have used any of our builds. Put on one zero, their energies agreed within 0.13 meV per atom in nine of ten, but about one magnetic run in fifty ended in another state."}, "notes": ["A learned potential took the relaxation's first steps, and DFT finished it. No distortion of lower symmetry was looked for, except any that an order of spins or orbitals brings, so the crystal may be unstable against one.", "The hull is built from a list of measured and predicted phases of these elements, in the same method. Most of those were relaxed by a learned potential and then loosely by DFT, which in a few left the potential's cell as it was.", "In our tests the cohesive energies of 22 transition metals missed by 0.4 eV per atom on average, and a compound carries its elements' errors in proportion.", "The states at the Fermi level are averaged over about 0.1 eV.", "Our list of phases has no other structure of this formula, so none was compared.", "r²SCAN puts the magnetic metals Cr, Fe and Co too low in energy beside many of their compounds, so one that has been made can seem unstable, most of all where that element is among its competing phases. In our tests, the formation energies of CoSb, Co₂P, Zr₂Co, HfCo₂, FeGe, FeSi and Cr₃Si lay about 0.1 to 0.2 eV per atom above measured ones, but those of Pt's alloys with Cr or Fe (CrPt₃, FePt, FePt₃ and Fe₃Pt) lay about as far below.", "r²SCAN can give a metal moments that are too large, or that the real one lacks, and can choose the wrong order."], "values": {"formation_energy_eV_per_atom": -0.189, "energy_above_hull_meV_per_atom": 60, "cohesive_energy_eV_per_atom": 4.08, "band_gap_eV": 0.0, "states_at_fermi_level_per_eV_per_atom": 0.28, "unenhanced_sommerfeld_coefficient_mJ_per_K2_per_mol_of_atoms": 0.66, "density_g_per_cm3": 8.72, "volume_Å3_per_atom": 11.8, "magnetic_order": "ferromagnetic", "kind_of_order_is_decided_in_this_method": true, "net_moment_μB_per_formula_unit": 6.0, "dimensions_of_bonding": 3, "is_polar": false, "nearest_neighbours_Å": {"Co–As": 2.48, "Mn–Co": 2.48}, "neighbours": {"Mn": "8 Co at 2.48 Å and 6 As at 2.87 Å", "Co": "4 Mn at 2.48 Å, 4 As at 2.48 Å and 6 Co at 2.87 Å [CoAs₄ tetrahedron]", "As": "8 Co at 2.48 Å and 6 Mn at 2.87 Å"}, "lowest_mixture_of_other_formulas": [{"formula": "MnCoAs", "space_group": "P4/nmm", "share_of_atoms": 0.75, "formation_energy_eV_per_atom": -0.332, "structure_is_by_analogy": true}, {"formula": "Co", "share_of_atoms": 0.25}], "energy_above_that_mixture_meV_per_atom": 60}, "structure": {"cell": {"a": 5.736}, "sites": [["Mn", "4a", 0, 0, 0], ["Co", "8c", 0.25, 0.25, 0.25], ["As", "4b", 0.5, 0.5, 0.5]], "relaxed_in": "r²SCAN", "before_relaxation": {"source": "a calculated one from the Alexandria database", "space_group": "Fm-3m", "cell": {"a": 5.795}, "sites": [["Mn", "4a", 0, 0, 0], ["Co", "8c", 0.25, 0.25, 0.25], ["As", "4b", 0.5, 0.5, 0.5]]}}, "repeats": [{"of": "relaxation and ground state", "report": ["VASP relaxed MnCo₂As again in r²SCAN, from our DFT code's structure but with its own starting spins, with VASP's own PAW files and energies of the elements. Our DFT code's values are in brackets.", "It has space group Fm-3m, with a = 5.735 Å (5.736 Å).", "Formation energy: −0.192 eV per atom (−0.189).", "Volume: 11.79 Å³ per atom (11.80).", "Gap: 0.00 eV (0.00).", "Net moment: 6.00 μB per formula unit (6.00).", "Largest site moment: 3.43 μB (3.43).", "Magnetism: ferromagnetic, with a net moment of 6.00 μB per formula unit (μ₀M = 1.483 T). The moments within atomic spheres, whose radii are about 0.4 of each atom's shortest bond and so grow with it, are Mn 3.43, Co 1.30, As 0.05 μB.", "This is the lowest state found from eight collinear starts. On the structure relaxed from parallel spins, rougher runs with fewer k-points give the states these energies in meV per Mn or Co atom, by the share of pairs that are opposed: parallel, 0; 1/4 of Co–Mn at 2.48 Å and 1/3 of Co–Co at 2.87 Å, +168; 1/4 of Co–Mn at 2.48 Å and half of Co–Co at 2.87 Å, +232. With each relaxed and with the full k-points, the best other state of short period (1/4 of Co–Mn at 2.48 Å and half of Co–Co at 2.87 Å) lies 225 meV per Mn or Co atom higher. An order that turns over less often, as with two layers up and two down, or unevenly, as with one spin in four, lies closer to parallel spins, at +168 meV per Mn or Co atom in the rougher runs, but isn't counted as the best other state. The list leaves out further states, from +261 up."], "run_times": {"this_calculation": ["The learned potential PET-OMat, finite-difference Hessian to precondition DFT's relaxation, 4 runs: from 7 s (4 atoms) to 12 s (8 atoms) on 4 vCPUs (AMD EPYC), summing to 40 s."]}}], "notes_on_the_results": {"notes": ["Through its 6 As, Mn shares faces with 8 Co, edges with 12 Mn, and corners with 6 Mn (Mn–As–Mn 180°) and 24 Co. Through its 4 As, Co shares faces with 4 Mn, edges with 6 Co, and corners with 12 Mn and 16 Co (Co–As–Co 109 to 180°).", "The formation energy is relative to antiferromagnetic δ-Mn (lower in r²SCAN than its usual form), ferromagnetic fcc Co (lower in r²SCAN than its usual form) and black As (not its usual form).", "The relaxed crystal is itself among the listed phases, one built by analogy with a form of Co₂MnSb."]}, "run_times": {"relaxation_and_ground_state": ["The learned potential PET-OMat, first guess at the structure, which DFT may not use (4 atoms): 7 s on 4 vCPUs (AMD EPYC).", "Our DFT code, r²SCAN single point, 10 runs (spin-polarised): from 5 s (4 atoms, 6×6×6 k-mesh) to 18 s (8 atoms, 864 k-points) on 4 vCPUs (AMD EPYC), summing to 2.0 min.", "Our DFT code, r²SCAN single point (16 atoms, 256 k-points, spin-polarised, light settings): 15 s on 16 vCPUs (AMD EPYC).", "Our DFT code, r²SCAN relaxation (4 atoms, 9×9×9 k-mesh, spin-polarised, 5 steps): 10 s on 4 vCPUs (AMD EPYC).", "Our DFT code, r²SCAN relaxation, 4 runs (spin-polarised): from 9 s (4 atoms, 16×16×16 k-mesh, 4 steps) to 23 s (8 atoms, 392 k-points, 10 steps) on 16 vCPUs (AMD EPYC), summing to 55 s.", "Our DFT code, r²SCAN single point with band energies, 2 runs (4 atoms, 16×16×16 k-mesh, spin-polarised): 13 s (bands at 2 k-points) and 16 s (bands at 145 k-points) on 4 vCPUs (AMD EPYC).", "Together these used 30 vCPU-minutes."]}}